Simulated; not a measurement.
{"formula": "Ba3NiIr2O9", "space_group": "P6_3/mmc", "property": "magnetic ordering temperature, exchange couplings and magnons", "method": {"name": "r²SCAN linear response, with a classical Monte Carlo", "program": "The DFT code and UppASD 6.0.2"}, "notes": ["The spins are turned slightly, with all the electrons free to relax, and the energy is mapped on E = −Σ J e·e over pairs of unit vectors, so a positive J favours parallel spins.", "The response leaves out the U with which the crystal was relaxed.", "The Curie–Weiss temperature is much rougher than an ordering temperature, and can have the wrong sign where couplings compete.", "A coupling's neighbours are the number of such pairs that an atom of its first site has, on average.", "An element's sites are numbered as they come in the structure.", "The values leave out spin–orbit coupling.", "The remaining notes are on the crystal's structure and ground state.", "The magnetic orders were compared without spin–orbit coupling, which is strong on Ir, and can change which is lowest.", "r²SCAN+U can choose the wrong magnetic order, or give one to a crystal that really has none."], "caution": "Some of these results are doubtful; see the notes after them.", "structure": {"cell": {"a": 5.765, "c": 14.234}, "sites": [["Ba", "2b", 0, 0, 0.25], ["Ba", "4f", "1/3", "2/3", 0.0856], ["Ni", "2a", 0, 0, 0], ["Ir", "4f", "1/3", "2/3", 0.6563], ["O", "6h", 0.5139, 0.0278, 0.25], ["O", "12k", 0.1706, 0.3412, 0.5824]], "relaxed_in": "r²SCAN+U (U = 2.4 eV on Ni)", "starting_structure": "a calculated one from the Materials Project"}, "values": {"curie_temperature_K": 166, "mean_field_temperature_K": 335, "curie_weiss_temperature_K": 326, "model_keeps_the_order": true, "magnon_bandwidth_meV": 194, "spin_wave_stiffness_meV_Å2": 103, "exchange_stiffness_pJ_per_m": 1.2, "mean_spins_with_what_they_induce_μB": {"Ni": 1.99, "Ir": 2.01}, "chief_couplings": [{"pair": "Ir–Ir", "distance_Å": 2.67, "neighbours": 1, "J_meV": 54.2}, {"pair": "Ir–Ir", "distance_Å": 5.56, "neighbours": 3, "J_meV": 10.0}, {"pair": "Ir–Ir", "distance_Å": 5.77, "neighbours": 6, "J_meV": 1.1}, {"pair": "Ir–Ir", "distance_Å": 6.35, "neighbours": 6, "J_meV": -1.3}, {"pair": "Ir–Ir", "distance_Å": 7.86, "neighbours": 6, "J_meV": -3.5}, {"pair": "Ni–Ir", "distance_Å": 4.0, "neighbours": 6, "J_meV": 11.9}]}, "ground_state": {"method": "r²SCAN+U", "program": "dft", "energy_above_hull_meV_per_atom": 10, "magnetic_order": "ferromagnetic"}, "notes_on_the_results": {"notes": ["An oxide or a halide without a gap is often a false metal, whose couplings can be far from the real crystal's.", "In this calculation it is a metal. The moments on O1 (0.14 μB) and O2 (0.25 μB) count as induced, and not as spins. Induced moments are by Hirshfeld's partitioning.", "All of one atom's couplings add up to: Ni +59.9, Ir +96.1 meV. The model fades them out between 12 and 24 Å, and each sum is of the faded ones, though the chief couplings are given whole.", "In the model this order is stable against every small turn, so no spiral, canting or other order lies lower.", "The magnons are from linear spin-wave theory without anisotropy. Their stiffness is the geometric mean of three principal values that run from 96 to 120 meV Å². The higher magnons would be broadened by the electrons' spin flips.", "The response is on a k-mesh of 324 points, with a smearing of 0.1 eV.", "A metal's distant couplings converge slowly. In our test on 142 metals of up to 16 atoms, by the force theorem, a k-mesh 1.5 times as fine, with the couplings faded out by 36 Å, changed the mean-field temperature by a median 1%. It changed those stiffnesses and magnon speeds that we would give as values by a median 3%, and one in ten by over 14%, and it reversed the order's stability against small turns in 9 of the metals.", "The remaining notes are on the crystal's structure and ground state.", "The Ir ions lie on a symmetry axis and, by a rough count from the net moment, may have their d level partly filled. Uniform strains that split it led to no clearly lower state, but no run started from a Jahn–Teller distortion that alternates from ion to ion. So r²SCAN+U could have missed a gap that needs such a distortion, or an order of the orbitals or charges.", "The crystal comes out as a metal with its U, which suits insulators: a U favours moments, and an order of charges or orbitals that would open a gap can be missed.", "Spin–orbit coupling takes the ground state's density of states at the Fermi level from 0.43 to 0.26 per eV per atom."]}, "run_times": {"this_property": ["r²SCAN single point (30 atoms, 50 k-points, spin-polarised, light settings): 23 s on 4 vCPUs (AMD EPYC).", "r²SCAN single point with exchange couplings (30 atoms, 324 k-points, spin-polarised): 19 min on 16 vCPUs (Intel Xeon).", "UppASD, classical Heisenberg Monte Carlo temperature scan with the model's ground state and spin waves (6 spins and 2,512 couplings per cell, supercells of some thousands of spins): 4.4 min on 2 vCPUs (AMD EPYC).", "Together these used 5.3 vCPU-hours."]}}